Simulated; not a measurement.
{"formula": "CsFeGaF6", "space_group": "Imma", "property": "effective masses", "method": {"name": "r²SCAN+U without spin–orbit coupling or phonons, as the bare bands' conductivity masses, averaged over each edge's carriers at 300 K", "program": "The DFT code and BoltzTraP2 26.3.1"}, "notes": ["A carrier's mass is the harmonic mean over directions.", "The distance to the next band is the least at one k-point, among the states within 0.1 eV of the edge.", "The moments are held in their order, which a real crystal may have lost at 300 K. Another order, even of nearly the same energy, can halve or double a heavy mass.", "Values are capped at 50 mₑ. A heavier mass is only rough, and the interpolation's noise can make it far too light.", "These masses can depend strongly on the U, and with the same U two codes differed by a quarter in one of our tests. Real carriers in such a crystal may hop as small polarons, which are left out.", "Coordinates of k are in the reciprocal axes of the conventional cell.", "The remaining notes are on the crystal's structure and ground state.", "In our tests on five chlorides and bromides, the gap in r²SCAN with a U was up to 1.5 eV too narrow. We have tested no fluoride, whose gap may be several eV too narrow.", "r²SCAN+U can choose the wrong magnetic order, or give one to a crystal that really has none."], "caution": "Some of these results are doubtful; see the notes after them.", "structure": {"cell": {"a": 7.271, "b": 7.426, "c": 10.393}, "sites": [["Cs", "4e", 0, 0.25, 0.631], ["Fe", "4c", 0.25, 0.25, 0.25], ["Ga", "4a", 0, 0, 0], ["F", "4e", 0, 0.25, 0.3305], ["F", "4e", 0, 0.25, 0.9514], ["F", "16j", 0.1833, 0.0374, 0.1237]], "relaxed_in": "r²SCAN+U (U = 2.5 eV on Fe)", "starting_structure": "a guess, made by putting other elements into another crystal's structure, and relaxing or resizing it with learned potentials"}, "values": {"electron_mass_mₑ": 0.53, "electron_masses_by_direction_mₑ": {"along b": 0.5, "along c": 0.52, "along a": 0.56}, "electron_density_of_states_mass_mₑ": 0.52, "effective_density_of_conduction_states_at_300_K_per_cm3": 9.4e+18, "conduction_bottom_at": "Γ", "distance_to_the_next_conduction_band_of_its_spin_eV": 0.75, "hole_mass_mₑ": "over 50", "hole_masses_by_direction_mₑ": {"along c": "over 50", "along b": "over 50", "along a": "over 50"}, "hole_density_of_states_mass_mₑ": 40, "effective_density_of_valence_states_at_300_K_per_cm3": 6.2e+21, "valence_top_at": "zone-boundary point k = (0, 0, 1)", "distance_to_the_next_valence_band_of_its_spin_eV": 1.96}, "ground_state": {"method": "r²SCAN+U", "program": "dft", "energy_above_hull_meV_per_atom": 0, "magnetic_order": "antiferromagnetic"}, "notes_on_the_results": {"notes": ["The valence band comes within 0.02 eV of its top at Γ too.", "Holes, whose edge lies at the zone-boundary point k = (0, 0, 1): 1600 mₑ along c, 2100 along b and 4300 along a, with a harmonic mean of 2300. Their band comes within 0.02 eV of that edge at Γ, where the gap counts as direct. Their density-of-states mass, with all bands and valleys, is 39.6 mₑ. At the edge's own wavevector, the next band of its spin lies 2.06 eV lower. Among the states within 0.1 eV of the edge, that vertical distance falls to about 1.96 eV."], "on_the_method": {"known_error": "We have no test on magnets or on bands as narrow as its holes', whose masses depend strongly on the functional and the U, and whose real carriers often hop as small polarons."}}, "run_times": {"this_property": ["r²SCAN+U single point with band energies, 5 runs (18 atoms, 5×5×5 k-mesh, spin-polarised): from 25 s (bands at 57 k-points) to 2.5 min (bands at 320 k-points) on 16 vCPUs (Intel Xeon), summing to 5.2 min.", "BoltzTraP2, band interpolation and Boltzmann transport (18 atoms, 4 bands, 273 irreducible k-points): 4 s on 4 vCPUs (AMD EPYC).", "Together these used 83 vCPU-minutes."]}}